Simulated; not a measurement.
{"formula": "Rb2Li2PuTe4", "space_group": "C2/m", "property": "effective masses", "method": {"name": "r²SCAN+rVV10 without spin–orbit coupling or phonons, as the bare bands' conductivity masses, averaged over each edge's carriers at 300 K", "program": "The DFT code and BoltzTraP2 26.3.1", "known_error": "We have no test on magnets or on bands as narrow as its electrons', whose masses depend strongly on the functional, and whose real carriers often hop as small polarons."}, "notes": ["A carrier's mass is the harmonic mean over directions.", "The distance to the next band is the least at one k-point, among the states within 0.1 eV of the edge.", "The masses are averaged over magnetic domains.", "The moments are held in their order, which a real crystal may have lost at 300 K. Another order, even of nearly the same energy, can halve or double a heavy mass.", "In reality an actinide's 5f bands are much changed by spin–orbit coupling and by correlation, which are left out, so the figures for any edge that is made of them are only a rough guide.", "The remaining notes are on the crystal's structure and ground state.", "A partly filled 5f shell has several states in r²SCAN, and a calculation can end in one that is up to 0.1 eV per atom above the lowest, with another gap and another ranking of the magnetic orders.", "With spin–orbit coupling a gap in r²SCAN+rVV10 is usually too narrow, so it needn't be nearer the real one than the gap without.", "r²SCAN+rVV10 can choose the wrong magnetic order, or give one to a crystal that really has none."], "caution": "The crystal's structure or ground state is in some doubt; see the notes after the results.", "values": {"electron_mass_mₑ": 6.1, "electron_masses_by_direction_mₑ": {"at 5° from a": 2.9, "along b": 10, "at 5° from the normal to the ab plane": 20}, "electron_density_of_states_mass_mₑ": 6.2, "effective_density_of_conduction_states_at_300_K_per_cm3": 3.9e+20, "distance_to_the_next_conduction_band_of_its_spin_eV": 0.05, "hole_mass_mₑ": 2.3, "hole_masses_by_direction_mₑ": {"at 2° from a": 0.93, "along b": 5.2, "at 2° from the normal to the ab plane": 20}, "hole_density_of_states_mass_mₑ": 4.0, "effective_density_of_valence_states_at_300_K_per_cm3": 2e+20, "distance_to_the_next_valence_band_of_its_spin_eV": 0.02}, "structure": {"cell": {"a": 16.521, "b": 4.577, "c": 8.399, "beta": 109.71}, "sites": [["Rb", "4i", 0.1362, 0, 0.5652], ["Li", "4i", 0.3189, 0, 0.0134], ["Pu", "2a", 0, 0, 0], ["Te", "4i", 0.1952, 0, 0.1771], ["Te", "4i", 0.4854, 0, 0.2367]], "relaxed_in": "r²SCAN+rVV10", "starting_structure": "a calculated one from the Alexandria database"}, "ground_state": {"method": "r²SCAN+rVV10", "program": "dft", "energy_above_hull_meV_per_atom": 12, "magnetic_order": "antiferromagnetic"}, "notes_on_the_results": {"notes": ["The magnetic cell is twice as large as the crystal's primitive cell. That folds the bands, so the next band can be the same one, brought from another wavevector.", "The remaining notes are on the crystal's structure and ground state.", "The ground state's moments on plutonium are the spins alone, without the orbital moments that spin–orbit coupling brings. The real moments on plutonium, and their order, may be quite different, or they may vanish.", "In r²SCAN+rVV10, a gap as narrow as this crystal's is often half the real one, or less."]}, "run_times": {"this_property": ["r²SCAN+rVV10 single point with band energies, 5 runs (18 atoms, 64 k-points, spin-polarised): from 3.3 min (bands at 266 k-points) to 10 min (bands at 320 k-points) on 16 vCPUs, summing to 28 min.", "BoltzTraP2, band interpolation and Boltzmann transport (18 atoms, 18 bands, 586 irreducible k-points): 9 s on 4 vCPUs (AMD EPYC).", "Together these used 7.5 vCPU-hours."]}}